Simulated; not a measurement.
{"molecule": "MoCpBr2", "what": "The cross section and rate for the ionisation of dibromo(cyclopentadienyl)molybdenum by electrons, with its polarisability, in the gas", "formula": "C5H5Br2Mo", "ligands": {"Cp": "cyclopentadienyl"}, "about": "Each species is calculated as one molecule in vacuum, in its lowest form found. Molecules are chosen to fill series, and some have never been made.", "series": ["The ions of MCpBr2, in the gas", "The ions of MoBr2X, in the gas", "The ions of MoCpX2, in the gas", "The ions of MoCpₙBr2, in the gas", "The ions of MoCp₃₋ₙBrₙ, in the gas", "The ions of MoCpBrₙ, in the gas"], "method": {"structure": "The lowest form found of the neutral, a quartet, from starts that the learned potential OrbMol-v2 proposed. It was relaxed in ωB97X-D3(BJ), in PySCF.", "cross_section": "The binary-encounter-Bethe (BEB) model of Kim and Rudd (Phys. Rev. A 50, 3954), a formula with no fitted constant, on the binding and kinetic energies of Hartree–Fock orbitals from PySCF 2.15.1. Those are in def2-TZVP. The level with the largest share (81%) of the orbital that ωB97X-D3(BJ)'s ion lacks is moved to ωB97M-V's vertical ionisation energy, as is any that lies above that, and the others keep Hartree–Fock's energies, which are often too deep. The rates depend strongly on those levels, so they're rougher than the peak. It's the total over all the ions that a collision gives, but leaves out excitation followed by autoionisation. Orbitals of like energies are listed together. Atoms beyond Ne have that basis uncontracted, and SBKJC core potentials, after Huo and Kim (Chem. Phys. Lett. 319, 576). Ionisation from those cores is left out.", "on_G₀W₀'s_levels": "The same sum, on ωB97X-D3(BJ)'s orbitals in that basis, with their binding energies from PySCF's G₀W₀ (density-fitted, by analytic continuation), and with no level moved. Each estimates a band of the photoelectron spectrum, without spin–orbit coupling, though beyond about 20 eV a real band often breaks up into satellites. Levels that DFT puts deeper than 40 eV only keep DFT's energies, and are marked so. A level's make-up is Löwdin's, in the free atoms' orbitals. Each spin has levels of its own, which only roughly stand for the ion's multiplets.", "dipole_and_polarisability": "ωB97M-V without its VV10 term, in PySCF, with all electrons in x2c-TZVPPall and diffuse functions. The polarisability is the electronic part alone, from the dipole in small static fields."}, "checks_against_measurements": ["On 1 measured peak cross section of a transition metal's compound, BEB on Hartree–Fock's levels is off by 0.30 Å² (2.0%), but that is too few to judge. BEB on G₀W₀'s levels is off by 9.7%.", "The rates, and the cross sections away from the peak, aren't checked.", "On 23 measured first photoelectron bands of transition metals' compounds (mostly closed shells), G₀W₀ is off by a mean of 0.25 eV (2.6%) and at most 0.7 eV, which passes the limit of 5% that was set beforehand. Their deeper levels aren't checked.", "On 16 measured polarisabilities (of hydrides, halides, three metallocenes and OsO4), ωB97M-V is off by a mean of 0.31 Å³ (3.6%), which passes the limit of 6% that was set beforehand, as do its trends. It had no case like this one, so this counts as unchecked."], "vertical_ionisation_energy_eV": {"ωB97M-V": 7.6, "PBE0-D3(BJ)": 7.42, "r²SCAN-D4": 7.25, "B2GP-PLYP-D3(BJ)": 7.28, "CCSD(T)": 7.44}, "Hartree–Fock_orbitals_[binding_eV,kinetic_eV,electrons]": [[9.2, 35.0, 1, "moved to the ionisation energy"], [9.5, 28.5, 1], [9.7, 21.7, 1], [9.9, 22.3, 1], [10.5, 17.6, 2], [10.9, 18.1, 2], [11.0, 23.0, 2], [11.2, 29.9, 2], [11.7, 31.6, 1], [11.8, 20.0, 1], [12.0, 26.0, 1], [12.6, 29.6, 1], [13.0, 43.0, 2], [13.5, 38.9, 1], [16.0, 36.8, 4], [16.2, 27.4, 2], [16.7, 34.0, 4], [20.9, 26.5, 2], [21.8, 36.1, 4], [26.6, 13.9, 4], [27.9, 41.6, 4], [33.6, 39.0, 2], [48.6, 50.9, 2], [49.9, 49.5, 1], [54.6, 49.7, 3], [81.0, 33.1, 1], [85.3, 32.6, 1], [307.4, 435.9, 10]], "BEB_cross_section_Å²": {"8 eV": 0.0459, "10 eV": 0.367, "12 eV": 1.73, "15 eV": 4.97, "20 eV": 9.99, "30 eV": 16.7, "50 eV": 21.8, "70 eV": 22.6, "100 eV": 21.7, "200 eV": 16.9, "500 eV": 9.75, "1000 eV": 5.88}, "its_peak": {"eV": 68, "Å²": 22.6}, "BEB_rate_coefficient_for_Maxwellian_electrons_m³_per_s": {"kT = 2 eV": {"value": 9.4e-16, "with_the_methods'_highest_and_lowest_ionisation_energies": [9.4e-16, 1e-15]}, "kT = 3 eV": {"value": 6.6e-15, "with_the_methods'_highest_and_lowest_ionisation_energies": [6.6e-15, 6.9e-15]}, "kT = 5 eV": {"value": 3.8e-14, "with_the_methods'_highest_and_lowest_ionisation_energies": [3.8e-14, 3.8e-14]}, "kT = 10 eV": {"value": 1.8e-13, "with_the_methods'_highest_and_lowest_ionisation_energies": [1.8e-13, 1.8e-13]}}, "on_G₀W₀'s_levels": {"G₀W₀_levels_[binding_eV,kinetic_eV,electrons,make-up]": [[7.6, 42.9, 1, "47% Br 4p, 46% Mo 4d"], [8.2, 38.1, 1, "56% Br 4p, 40% Mo 4d"], [9.2, 21.2, 1, "88% Br 4p"], [9.2, 42.9, 1, "67% Mo 4d, 20% Br 4p"], [9.5, 22.0, 1, "84% Br 4p"], [10.0, 18.3, 2, "88% Br 4p"], [10.3, 18.4, 2, "84% Br 4p"], [10.3, 24.2, 1, "56% Br 4p, 41% C 2p"], [10.5, 23.3, 1, "62% Br 4p, 36% C 2p"], [10.7, 32.7, 1, "53% Mo 4d, 44% Br 4p"], [10.8, 33.7, 1, "69% C 2p, 23% Mo 4d"], [11.1, 20.8, 1, "86% Br 4p"], [11.1, 25.9, 1, "66% Br 4p, 27% Mo 4d"], [11.2, 34.6, 1, "60% C 2p, 29% Mo 4d"], [11.4, 30.0, 2, "46% Br 4p, 34% Mo 4d"], [11.8, 32.1, 1, "33% C 2p, 32% Mo 4d"], [14.5, 37.2, 4, "77% C 2p"], [14.6, 27.6, 2, "86% C 2p"], [15.2, 34.6, 4, "68% C 2p, 26% H 1s"], [18.8, 26.8, 2, "54% C 2p, 29% H 1s"], [19.3, 37.0, 4, "49% C 2p, 26% C 2s"], [22.7, 14.4, 4, "91% Br 4s"], [23.9, 42.2, 4, "54% C 2s, 29% C 2p"], [28.3, 39.6, 2, "61% C 2s, 24% C 2p"], [44.8, 50.5, 2, "98% Mo 4p", "DFT's"], [45.6, 49.5, 1, "96% Mo 4p", "DFT's"], [47.3, 49.9, 3, "98% Mo 4p", "DFT's"], [72.4, 33.2, 1, "97% Mo 4s", "DFT's"], [74.3, 33.1, 1, "97% Mo 4s", "DFT's"], [281.3, 435.4, 10, "99% C 1s", "DFT's"]], "BEB_cross_section_Å²": {"8 eV": 0.0409, "10 eV": 0.618, "12 eV": 2.76, "15 eV": 6.64, "20 eV": 12.6, "30 eV": 20.2, "50 eV": 25.6, "70 eV": 26.2, "100 eV": 24.9, "200 eV": 19.1, "500 eV": 11.0, "1000 eV": 6.59}, "its_peak": {"eV": 66, "Å²": 26.3}, "BEB_rate_coefficient_for_Maxwellian_electrons_m³_per_s": {"kT = 2 eV": 1.4e-15, "kT = 3 eV": 9e-15, "kT = 5 eV": 4.9e-14, "kT = 10 eV": 2.2e-13}, "agreement": "Its first level, at 7.59 eV, is within 1% of ωB97M-V's vertical ionisation energy without its spin–orbit shift. Its peak is 16% above that on Hartree–Fock's levels, and its rate at kT = 3 eV is 36% above theirs."}, "in_ωB97M-V": {"dipole_moment_D": 6.36, "mean_polarisability_Å³": 20.3}, "atoms_in_ωB97X-D3(BJ)_Å": "Mo 0.000 0.000 0.000; C -0.285 -1.566 -1.672; C 0.944 -0.867 -1.892; C 0.645 0.497 -2.170; C -0.762 0.655 -2.056; C -1.339 -0.625 -1.765; H -0.388 -2.623 -1.426; H 1.942 -1.308 -1.862; H 1.368 1.288 -2.361; H -1.310 1.590 -2.171; H -2.398 -0.831 -1.610; Br 1.223 1.781 1.157; Br -0.983 -1.166 1.918", "run_times": ["ωB97X-D3(BJ) relaxations of a neutral species, with its vibrations, and its single points in four functionals and with spin–orbit coupling, and its ions at that structure, its Hartree–Fock orbitals and its dipole in small fields, in PySCF (13 atoms): 2,301 s on 8 vCPUs (AMD EPYC).", "ωB97X-D3(BJ) single points of a neutral and its cation, with the neutral's Hartree–Fock orbitals and G0W0 levels, in PySCF (13 atoms): 487 s on 8 vCPUs (AMD EPYC)."]}